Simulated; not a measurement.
{"formula": "FrLaF4", "space_group": "Pnma", "property": "lattice thermal conductivity", "of": {"temperature_K": 300}, "method": {"name": "the phonons' Boltzmann equation with three-phonon, four-phonon and isotope scattering, and wave-like tunnelling between branches, on forces from r²SCAN", "program": "The DFT code, phono3py 4.13 and FourPhonon 1.3, with our own scripts for the force constants", "known_error": "In our test of r²SCAN near 300 K on 7 crystals with such strongly damped phonons, it was typically a factor of 1.4 from the measured value, and mostly too low."}, "notes": ["The crystal is taken as perfectly ordered, and any mixing of its elements on one kind of site, as in a solid solution, would usually lower the conductivity, and greatly if their masses differ widely.", "The conductivity is a mean over directions, for the perfect lattice as it is at 0 K, whether or not that survives to this temperature.", "The force constants were fitted to the forces in 58 randomly displaced supercells, with Born charges found by perturbation theory with r²SCAN.", "The strongest bonds set the cubic forces' share, which says little of a loosely held atom.", "The carriers' medians are weighted by the heat that each mode carries, and that of the free path needn't be the product of the other two. These medians follow whichever modes still carry the heat, so more scattering can raise them.", "The carriers' speed along a direction is only its part that way, and the figures that name no direction are of the mean.", "Branches are counted from the lowest at each wavevector.", "The phonons' mesh has 273 wavevectors, and a listed mode's share of the heat is that of all its equivalent wavevectors together. The modes nearest Γ also stand for the longer waves that the mesh misses, so their shares, and those of the lowest frequencies, depend on the mesh.", "Tunnelling between branches is in the conductivity, and is left out of the shares of the heat and of the medians.", "Fr is taken as one isotope, and the defects that radioactive decay leaves in a real crystal, which lower its conductivity, are left out.", "Wavevectors q are in the reciprocal axes of the conventional cell.", "The vibrations are calculated without spin–orbit coupling, which can shift them with such heavy atoms.", "The remaining notes are on the crystal's structure and ground state.", "Nearly all the compounds of Fr from which the hull is built are copies of like elements' compounds, so a missing competing phase is likelier than usual.", "The gap of a halide in r²SCAN is typically 25 to 35% too narrow, by our tests.", "With spin–orbit coupling a gap in r²SCAN is usually too narrow, so it needn't be nearer the real one than the gap without."], "caution": "Some of these results are doubtful; see the notes after them.", "values": {"conductivity_W_per_m_K": 1.6, "conductivity_by_axis_W_per_m_K": {"a": 1.5, "b": 2.3, "c": 1.0}, "isotopically_pure_conductivity_W_per_m_K": 1.6, "conductivity_in_100_nm_grains_W_per_m_K": 1.3, "conductivity_by_axis_within_one_100_nm_grain_W_per_m_K": {"a": 1.1, "b": 2.1, "c": 0.73}, "frequency_below_which_heat_is_carried_in_100_nm_grains_cm-1": {"50%": 45, "90%": 140}, "percent_of_heat_by_the_lowest_three_branches_in_100_nm_grains": 32, "lattice_thermal_diffusivity_mm2_per_s": 0.79, "isochoric_heat_capacity_MJ_per_m3_K": 2.03, "heat_carriers": {"median_free_path_nm": 11, "median_speed_km_per_s": 1.6, "median_lifetime_ps": 7.4, "percent_of_heat_capacity_that_carries_half_the_heat": 1.5}, "heat_carriers_along_the_best_direction": {"median_speed_km_per_s": 1.3, "median_lifetime_ps": 5.4, "percent_of_heat_capacity_that_carries_half_the_heat": 2.6}, "heat_carriers_along_the_worst_direction": {"median_speed_km_per_s": 1.6, "median_lifetime_ps": 20, "percent_of_heat_capacity_that_carries_half_the_heat": 0.09}, "frequency_below_which_heat_is_carried_cm-1": {"50%": 38, "90%": 120}, "percent_of_heat_by_frequency_cm-1": {"0 to 25": 28, "25 to 50": 35, "50 to 75": 16, "75 to 100": 7, "100 to 125": 4, "125 to 150": 2, "150 to 175": 1, "175 to 200": 1, "200 to 225": 1, "over 225": 4}, "percent_of_heat_by_branch": {"1": 14, "2": 16, "3": 10, "4": 7, "5": 5, "6": 3, "7 to 72": 44}, "modes_that_carry_the_most_heat": [{"branch": 3, "at": "q = (1/7, 0, 0)", "equivalent_wavevectors": 2, "frequency_cm-1": 27, "speed_km_per_s": 3.6, "lifetime_ps": 26, "percent_of_heat": 3.5}, {"branch": 7, "at": "q = (1/7, 0, 1/3)", "equivalent_wavevectors": 4, "frequency_cm-1": 36, "speed_km_per_s": 3.6, "lifetime_ps": 15, "percent_of_heat": 3.1}, {"branch": 4, "at": "q = (0, 0, 1/3)", "equivalent_wavevectors": 2, "frequency_cm-1": 21, "speed_km_per_s": 3.1, "lifetime_ps": 33, "percent_of_heat": 3.0}, {"branch": 2, "at": "q = (0, 0, 1/3)", "equivalent_wavevectors": 2, "frequency_cm-1": 14, "speed_km_per_s": 2.1, "lifetime_ps": 54, "percent_of_heat": 2.3}, {"branch": 2, "at": "q = (1/7, 0, 0)", "equivalent_wavevectors": 2, "frequency_cm-1": 16, "speed_km_per_s": 2.2, "lifetime_ps": 49, "percent_of_heat": 2.3}, {"branch": 2, "at": "q = (0, 1/13, 1/3)", "equivalent_wavevectors": 4, "frequency_cm-1": 19, "speed_km_per_s": 1.9, "lifetime_ps": 36, "percent_of_heat": 2.1}, {"branch": 3, "at": "q = (0, 1/13, 0)", "equivalent_wavevectors": 2, "frequency_cm-1": 25, "speed_km_per_s": 3.2, "lifetime_ps": 23, "percent_of_heat": 2.1}, {"branch": 1, "at": "q = (0, 0, 1/3)", "equivalent_wavevectors": 2, "frequency_cm-1": 10, "speed_km_per_s": 1.6, "lifetime_ps": 72, "percent_of_heat": 1.7}], "heat_capacity_weighted_anharmonic_linewidth_percent_of_frequency": 4.6, "cubic_forces_at_classical_thermal_displacements_percent_of_harmonic": 20, "four_phonon_percent_of_heat_carrying_phonons_scattering": 8, "tunnelling_percent_of_conductivity": 16}, "structure": {"cell": {"a": 6.706, "b": 3.904, "c": 17.182}, "sites": [["Fr", "4c", 0.229, 0.25, 0.1966], ["La", "4c", 0.2526, 0.25, 0.9475], ["F", "4c", 0.1086, 0.25, 0.8247], ["F", "4c", 0.1184, 0.25, 0.3801], ["F", "4c", 0.1287, 0.25, 0.5369], ["F", "4c", 0.4919, 0.25, 0.4495]], "relaxed_in": "r²SCAN", "starting_structure": "a guess, made by putting other elements into another crystal's structure, with its cell estimated from like compounds, by learned potentials and a fit to DFT's volumes"}, "ground_state": {"method": "r²SCAN", "program": "dft", "energy_above_hull_meV_per_atom": 0, "magnetic_order": "none"}, "notes_on_the_results": {"notes": ["The conductivity would be 8% higher without four-phonon scattering, and unchanged in the relaxation-time approximation.", "Our own correction for the longest sound waves, which phono3py's mesh samples poorly, gives 11% of the conductivity.", "The grains' walls are taken to scatter every phonon. The conductivity in grains includes 0.26 W/(m K) of tunnelling, which was calculated again with the walls' scattering added to the modes' widths. The values by axis within one grain include tunnelling.", "Tunnelling isn't calculated again for the mean values without four-phonon scattering and with one isotope of each element, but is held at 0.26 W/(m K).", "By the fitted force constants, the lowest optical mode at Γ is 27 cm⁻¹, moving the atoms mostly along b, with 96% of its kinetic energy on Fr; and the lowest mode of the waves that double the cell, at q = (0, 0, 1/2), is 15 cm⁻¹, moving the atoms mostly along b, with 55% of its kinetic energy on Fr, 29% on La and 16% on F. Under 40 cm⁻¹ the fit can be off by tens of cm⁻¹, and can hide a weak instability. A mode can be low because its atoms are heavy, so these shares needn't show which atom is held most loosely.", "At 300 K its phonons are strongly damped. Heat then also shifts their frequencies, which is left out, and can change the value by a third or more.", "A separate calculation of its harmonic spectrum, by frozen waves, found no imaginary mode at its own wavevectors."]}, "run_times": {"this_property": ["Drawing of randomly displaced supercells: 2 s on 4 vCPUs (AMD EPYC).", "r²SCAN single point, 62 runs: from 40 s (96 atoms, 2 k-points) to 2.9 min (96 atoms, 4 k-points) on 16 vCPUs, summing to 81 min.", "r²SCAN DFPT permittivity and Born charges with their ground state (24 atoms, 24 k-points): 4.8 min on 16 vCPUs (Intel Xeon).", "phono3py and FourPhonon, phonon Boltzmann transport with three-phonon scattering and randomly sampled four-phonon processes, after a fit of force constants to given forces (24 atoms, 273 three-phonon q-points): 4.8 min on 16 vCPUs (AMD EPYC).", "Together these used 24 vCPU-hours."]}}